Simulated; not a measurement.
{"formula": "CrPt3", "space_group": "Pm-3m", "property": "relaxed structure and ground state", "method": {"name": "SCAN", "program": "VASP 6.6.1", "in_general": "The crystal is relaxed with density functional theory in VASP, a plane-wave PAW code, using SCAN, a meta-GGA functional, with spin. DFT starts from a learned potential's guess (PET-MAD or PET-OMat) where that lies near the starting structure, and from the starting structure too where the guess goes far. A few collinear magnetic orders are tried wherever a moment survives, and the relaxation keeps the starting symmetry unless such an order lowers it. All this is at 0 K, for perfectly ordered crystals, without zero-point energy, spin–orbit coupling, a Hubbard U or long-range dispersion forces. VASP gives the energies, forces and stresses, and our own optimiser moves the atoms and the cell, with the stress corrected for the finite cutoff."}, "structure": {"cell": {"a": 3.863}, "sites": [["Cr", "1a", 0, 0, 0], ["Pt", "3c", 0, 0.5, 0.5]], "relaxed_in": "SCAN", "starting_structure": "a measured one from the Crystallography Open Database", "before_relaxation": {"space_group": "Pm-3m", "cell": {"a": 3.873}, "sites": [["Cr", "1a", 0, 0, 0], ["Pt", "3c", 0, 0.5, 0.5]]}}, "values": {"volume_Å3_per_atom": 14.41, "density_g_per_cm3": 18.36, "formation_energy_eV_per_atom": -0.397, "band_gap_eV": 0.0, "magnetic_order": "ferromagnetic", "net_spin_moment_μB_per_formula_unit": 3.17, "largest_atomic_spin_moment_μB": 3.0}, "measured": ["Measured at an unlisted temperature: a = 3.873 Å (Bronger and Klemm, Zeitschrift für anorganische und allgemeine Chemie 319, 58, 1962; COD 1524103). The relaxed volume is 0.8% smaller."], "notes_on_the_results": {"notes": ["Relaxed CrPt₃: space group Pm-3m, 4 atoms in the primitive cell, 14.41 Å³ per atom, 18.36 g/cm³", "Neighbours: Cr has 12 Pt at 2.73 Å [cuboctahedron]. Pt has 4 Cr at 2.73 Å and 8 Pt at 2.73 Å [cuboctahedron]. The shortest Cr–Cr distance is 3.86 Å.", "Formation energy: −0.397 eV per atom, from antiferromagnetic bcc Cr (space group Im-3m) and fcc Pt (space group Fm-3m, ferromagnetic in SCAN, unlike the real metal).", "Magnetism: ferromagnetic, with a net moment of 3.17 μB per formula unit (μ₀M = 0.640 T). The moments within atomic spheres, whose radii are about 0.4 of each atom's shortest bond and so grow with it, are Cr 3.00, Pt 0.04 μB.", "This is the lowest state found from five collinear starts. On the structure relaxed from parallel spins, rougher runs with fewer k-points give the states these energies in meV per Cr, by the share of Cr–Cr pairs that are opposed: parallel, 0; 1/6 at 3.86 Å, +30; all at 3.86 Å, +94; 1/3 at 3.86 Å, +147. With each relaxed and with the full k-points, the best other state lies 15.8 meV per Cr higher. The best other state turns over less often than the simplest orders do, as with two layers up and two down, or unevenly, as with one spin in four. The lowest of those simplest orders lies at +69 meV per Cr with the full k-points. The list leaves out further states, from +184 up.", "Band gap (SCAN): none, so it is a metal. The density of states at the Fermi level, averaged over about 0.1 eV, is 1.16 per eV per atom. Its spin polarisation is 54%, in favour of the majority spin."]}, "run_times": {"this_calculation": ["VASP, SCAN single point, 7 runs (spin-polarised, light settings): from 54 s (4 atoms, 5×5×5 k-mesh) to 7.3 min (8 atoms, 250 k-points) on 4 vCPUs (AMD EPYC), summing to 23 min.", "VASP, SCAN single point, 3 runs (spin-polarised): from 8.8 min (16 atoms, 128 k-points, light settings) to 41 min (16 atoms, 512 k-points) on 16 vCPUs, summing to 59 min.", "The learned potential PET-OMat, finite-difference Hessian to precondition DFT's relaxation, 5 runs: from 6 s (4 atoms) to 9 s (8 atoms) on 4 vCPUs (AMD EPYC), summing to 37 s.", "VASP, SCAN relaxation, 5 runs (spin-polarised): from 3.3 min (4 atoms, 500 k-points, 3 steps) to 47 min (16 atoms, 98 k-points, 4 steps) on 16 vCPUs, summing to 84 min.", "VASP, SCAN single point with band energies (4 atoms, 2,048 k-points, bands at 85 k-points, spin-polarised): 4.9 min on 16 vCPUs (AMD EPYC).", "Together these used 41 vCPU-hours."]}}